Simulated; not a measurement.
{"series": "Competing phases: rutile TiO₂ with n times 1 Ce for Ti, in the lowest arrangement found, stress-free", "what_changes": "the share", "about": "These values are gathered from the members' own records, and the series may have further members that aren't given here. A pair of members is compared in the methods that have both. The methods disagree on it if two put it in opposite orders, each by more than any stated margin, and it's otherwise too close to tell if one is within that margin. Signs are counted likewise. A percentage is null where the mean size is within the margin. Agreement between methods doesn't show that they're right.", "quantities": [{"quantity": "the anatase phase's energy over the rutile one's, in meV per formula unit", "methods_and_checks": [{"for": ["n = 0"], "about": "DFT in VASP at 0 K, in small ordered cells, from structures that the learned potential PET-MAD proposed. Each functional has its own relaxations, but for HSE06, which is on the r²SCAN+rVV10 structures. Of the checks against measurements that bear on such cells, r²SCAN+rVV10 passed none and missed 1, as the members' records say. Every method here puts undoped anatase, brookite and α-PbO₂-type TiO₂ below rutile, though all three are measured to lie above it."}, {"for": ["n = 1 in 16 formula units, Ti₁₅CeO₃₂", "n = 1 in 8 formula units, Ti₇CeO₁₆"], "about": "DFT in VASP at 0 K, in small ordered cells, from structures that the learned potential PET-MAD proposed. Each functional has its own relaxations, but for HSE06, which is on the r²SCAN+rVV10 structures. Of the checks against measurements that bear on such cells, r²SCAN+rVV10 passed none and missed 1, as the members' records say. A doped cell is one arrangement in one shape of cell, either of which can decide the sign of a change. Every method here puts undoped anatase, brookite and α-PbO₂-type TiO₂ below rutile, though all three are measured to lie above it."}], "members": [{"member": "n = 0", "r²SCAN+rVV10": -4.3, "PBEsol": -62.8, "LDA": -34.6, "HSE06": -91.3}, {"member": "n = 1 in 16 formula units, Ti₁₅CeO₃₂", "r²SCAN+rVV10": 10.8, "PBEsol": -51.7, "LDA": -21.1, "HSE06": -83.8}, {"member": "n = 1 in 8 formula units, Ti₇CeO₁₆", "r²SCAN+rVV10": -3.2, "PBEsol": -58.7, "LDA": -30.8, "HSE06": -96.0}], "agreement": {"margin": 1.5, "all methods": {"on_each_member's_sign": {"agree": 2, "disagree": 1}, "on_each_pair's_order": {"agree": 2, "disagree": 1}}, "PBEsol against r²SCAN+rVV10": {"on_each_member's_sign": {"agree": 2, "disagree": 1}, "on_each_pair's_order": {"agree": 2, "disagree": 0, "too_close_to_tell": 1}, "mean_difference": -58.8, "mean_absolute_difference_as_percent_of_the_mean_size": 964.5, "mean_absolute_difference_in_changes_between_members_as_percent_of_their_mean_size": 46.4}, "LDA against r²SCAN+rVV10": {"on_each_member's_sign": {"agree": 2, "disagree": 1}, "on_each_pair's_order": {"agree": 2, "disagree": 0, "too_close_to_tell": 1}, "mean_difference": -29.9, "mean_absolute_difference_as_percent_of_the_mean_size": 490.7, "mean_absolute_difference_in_changes_between_members_as_percent_of_their_mean_size": 28.5}, "HSE06 against r²SCAN+rVV10": {"on_each_member's_sign": {"agree": 2, "disagree": 1}, "on_each_pair's_order": {"agree": 2, "disagree": 0, "too_close_to_tell": 1}, "mean_difference": -91.5, "mean_absolute_difference_as_percent_of_the_mean_size": 1499.5, "mean_absolute_difference_in_changes_between_members_as_percent_of_their_mean_size": 50.3}}}, {"quantity": "the brookite phase's energy over the rutile one's, in meV per formula unit", "methods_and_checks": [{"for": ["n = 0"], "about": "DFT in VASP at 0 K, in small ordered cells, from structures that the learned potential PET-MAD proposed. Each functional has its own relaxations, but for HSE06, which is on the r²SCAN+rVV10 structures. Of the checks against measurements that bear on such cells, r²SCAN+rVV10 passed none and missed 1, as the members' records say. Every method here puts undoped anatase, brookite and α-PbO₂-type TiO₂ below rutile, though all three are measured to lie above it."}, {"for": ["n = 1 in 16 formula units, Ti₁₅CeO₃₂", "n = 1 in 8 formula units, Ti₇CeO₁₆"], "about": "DFT in VASP at 0 K, in small ordered cells, from structures that the learned potential PET-MAD proposed. Each functional has its own relaxations, but for HSE06, which is on the r²SCAN+rVV10 structures. Of the checks against measurements that bear on such cells, r²SCAN+rVV10 passed none and missed 1, as the members' records say. A doped cell is one arrangement in one shape of cell, either of which can decide the sign of a change. Every method here puts undoped anatase, brookite and α-PbO₂-type TiO₂ below rutile, though all three are measured to lie above it."}], "members": [{"member": "n = 0", "r²SCAN+rVV10": -15.7, "PBEsol": -41.3, "LDA": -31.4, "HSE06": -40.8}, {"member": "n = 1 in 16 formula units, Ti₁₅CeO₃₂", "r²SCAN+rVV10": -27.2, "PBEsol": -51.6, "LDA": -43.3, "HSE06": -54.3}, {"member": "n = 1 in 8 formula units, Ti₇CeO₁₆", "r²SCAN+rVV10": -45.8, "PBEsol": -60.7, "LDA": -60.1, "HSE06": -67.6}], "agreement": {"margin": 1.5, "all methods": {"on_each_member's_sign": {"agree": 3, "disagree": 0}, "on_each_pair's_order": {"agree": 3, "disagree": 0}}, "PBEsol against r²SCAN+rVV10": {"on_each_member's_sign": {"agree": 3, "disagree": 0}, "on_each_pair's_order": {"agree": 3, "disagree": 0}, "mean_difference": -21.6, "mean_absolute_difference_as_percent_of_the_mean_size": 73.2, "mean_absolute_difference_in_changes_between_members_as_percent_of_their_mean_size": 35.5}, "LDA against r²SCAN+rVV10": {"on_each_member's_sign": {"agree": 3, "disagree": 0}, "on_each_pair's_order": {"agree": 3, "disagree": 0}, "mean_difference": -15.4, "mean_absolute_difference_as_percent_of_the_mean_size": 52.0, "mean_absolute_difference_in_changes_between_members_as_percent_of_their_mean_size": 6.0}, "HSE06 against r²SCAN+rVV10": {"on_each_member's_sign": {"agree": 3, "disagree": 0}, "on_each_pair's_order": {"agree": 3, "disagree": 0}, "mean_difference": -24.7, "mean_absolute_difference_as_percent_of_the_mean_size": 83.4, "mean_absolute_difference_in_changes_between_members_as_percent_of_their_mean_size": 17.6}}}, {"quantity": "the α-PbO₂-type phase's energy over the rutile one's, in meV per formula unit", "methods_and_checks": [{"for": ["n = 0"], "about": "DFT in VASP at 0 K, in small ordered cells, from structures that the learned potential PET-MAD proposed. Each functional has its own relaxations, but for HSE06, which is on the r²SCAN+rVV10 structures. Of the checks against measurements that bear on such cells, r²SCAN+rVV10 passed none and missed 1, as the members' records say. Every method here puts undoped anatase, brookite and α-PbO₂-type TiO₂ below rutile, though all three are measured to lie above it."}, {"for": ["n = 1 in 16 formula units, Ti₁₅CeO₃₂", "n = 1 in 8 formula units, Ti₇CeO₁₆"], "about": "DFT in VASP at 0 K, in small ordered cells, from structures that the learned potential PET-MAD proposed. Each functional has its own relaxations, but for HSE06, which is on the r²SCAN+rVV10 structures. Of the checks against measurements that bear on such cells, r²SCAN+rVV10 passed none and missed 1, as the members' records say. A doped cell is one arrangement in one shape of cell, either of which can decide the sign of a change. Every method here puts undoped anatase, brookite and α-PbO₂-type TiO₂ below rutile, though all three are measured to lie above it."}], "members": [{"member": "n = 0", "r²SCAN+rVV10": -26.6, "PBEsol": -22.4, "LDA": -28.5, "HSE06": -6.2}, {"member": "n = 1 in 16 formula units, Ti₁₅CeO₃₂", "r²SCAN+rVV10": -50.2, "PBEsol": -42.0, "LDA": -50.8, "HSE06": -31.2}, {"member": "n = 1 in 8 formula units, Ti₇CeO₁₆", "note": "The α-PbO₂-type cell is partly rebuilt, since its framework has 2 bonds that the ideal phase lacks.", "r²SCAN+rVV10": -76.5, "PBEsol": -56.3, "LDA": -76.2, "HSE06": -48.0}], "agreement": {"margin": 1.5, "all methods": {"on_each_member's_sign": {"agree": 3, "disagree": 0}, "on_each_pair's_order": {"agree": 3, "disagree": 0}}, "PBEsol against r²SCAN+rVV10": {"on_each_member's_sign": {"agree": 3, "disagree": 0}, "on_each_pair's_order": {"agree": 3, "disagree": 0}, "mean_difference": 10.9, "mean_absolute_difference_as_percent_of_the_mean_size": 21.3, "mean_absolute_difference_in_changes_between_members_as_percent_of_their_mean_size": 32.1}, "LDA against r²SCAN+rVV10": {"on_each_member's_sign": {"agree": 3, "disagree": 0}, "on_each_pair's_order": {"agree": 3, "disagree": 0}, "mean_difference": -0.733, "mean_absolute_difference_as_percent_of_the_mean_size": 1.8, "mean_absolute_difference_in_changes_between_members_as_percent_of_their_mean_size": 4.4}, "HSE06 against r²SCAN+rVV10": {"on_each_member's_sign": {"agree": 3, "disagree": 0}, "on_each_pair's_order": {"agree": 3, "disagree": 0}, "mean_difference": 22.6, "mean_absolute_difference_as_percent_of_the_mean_size": 44.3, "mean_absolute_difference_in_changes_between_members_as_percent_of_their_mean_size": 19.0}}}]}